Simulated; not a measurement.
{"material": "amorphous Sc₀.₆Sn₀.₄O₁.₇ on GaAs", "family": "amorphous insulators on silicon, germanium and other cubic channels", "design": {"channel": "GaAs", "host": "Sc", "guest": "Sn", "share": 0.4, "nitrogen": 0}, "what": "one periodic stack of partly crystallised Sc₀.₆Sn₀.₄O₁.₇ and GaAs(001), with two interfaces", "formula": "Ga48Sc30Sn20As40O97", "method": "A stack is periodic, with two abrupt interfaces on GaAs(001), and has no native oxide, interlayer, hydrogen or fixed charge. Both of the channel's faces end in Ga. The insulator has just enough extra anions to take the electrons of the faces' cut bonds. The insulator was melted and quenched between the faces by the learned potential PET-MAD, with every mass set to 25 u, under restraints that keep the channel whole, its back bonds free of anions, the anions apart and the film unpolarised. Then r²SCAN relaxed it for up to about eight steps at one k-point, with the channel's inner planes held, and lined up the two sides by the potentials at their atoms. The insulator's edges are medians over 6 cells of the glass alone, which PET-MAD quenched and r²SCAN relaxed. They are from PBE0 with 1/ε∞ of exact exchange, in one snapshot of PET-MAD's zero-point and 300 K vibrations. The channel's edges are HSE06's at r²SCAN's lattice, with the valence edge raised as spin–orbit coupling raises r²SCAN's. The code is our DFT code, but for the channel's lattice and spin–orbit shift and the glass's ε∞, which are VASP's.", "check_against_measurements": {"summary": "This method failed its check, against internal photoemission from one group on 12 channels and photoemission from seven groups on silicon. Between channels, a change in the insulator's conduction edge over the channel's valence edge was 0.68 eV off (root mean square), where 0.5 was allowed and predicting no change gives 0.70. A change of insulator was 0.69 eV off for electrons, against 0.64, and 0.87 for holes, against 0.92. Without silica, both were about twice as far off as predicting no change. Against internal photoemission, the conduction edges of insulators other than silica lay 0.5 eV too low on silicon, on average, and 0.5 eV too high on germanium. Barriers for holes were 0.7 eV too high on average, and Al₂O₃'s and HfO₂'s on silicon 0.9 to 2.3 eV too high. Nine of the alloy channels weren't compared, SiGe among them. The channel's gap, which the barrier for electrons subtracts, is unchecked, as are the density, the permittivity and the bonds.", "properties": {}}, "caveats": ["The potential feels no long-range field, and it sets where the ions near the interface end up, and so the interface's dipole. Melting eight pairs again in r²SCAN moved their mean barriers by up to 0.7 eV, and the standard errors leave that out.", "A stack has a gap if r²SCAN gives it over 0.3 eV at its one k-point. The others are averaged in, and the mean is unsound if they are the majority.", "By our own rule, a cell is partly crystallised if its cations' strongest Bragg peak is over half a perfect crystal's. Glassy ones have 0.15 to 0.4 of it, and some lie between.", "The hybrid's gaps of these glasses can miss those of real films by about 2 eV either way. Silica's is 9.9 eV against a measured 8.9 (Afanas'ev and Stesmans, 2000)."], "this_stack": {"electron_barrier_ev": 0.064, "hole_barrier_ev": 3.35, "r2scan_gap_at_one_k_point_ev": 0.859}, "mean_of_all_stacks": {"electron_barrier_ev": null, "hole_barrier_ev": null, "percent_with_a_gap": 30.0}, "partly_crystallised": true, "strongest_bragg_peak_of_the_cations": 0.534, "mean_atom_of_the_channel_faces": {"bonds_to_insulator_anions": 2.062, "bonds_to_insulator_cations": 0.125, "bonds_along_the_face": 0.0, "share_with_under_four_bonds": 0.0}, "largest_force_left_ev_angstrom": 0.083, "quench_ps": 14.1, "structure_from_learned_potential": {"lattice_angstrom": [[11.336, 0.0, 0.0], [0.0, 11.336, 0.0], [0.0, 0.0, 31.675]], "sites_fractional": [["Ga", 0.9789, 0.9801, 0.4626], ["Ga", 0.2472, 0.2595, 0.4511], ["Ga", 0.0409, 0.521, 0.4514], ["Ga", 0.2574, 0.7472, 0.4368], ["Ga", 0.5377, 0.008, 0.4525], ["Ga", 0.7432, 0.2362, 0.4486], ["Ga", 0.468, 0.4863, 0.447], ["Ga", 0.7637, 0.7666, 0.4528], ["As", 0.1241, 0.3736, 0.4016], ["As", 0.3802, 0.122, 0.4112], ["As", 0.1163, 0.8817, 0.4053], ["As", 0.3822, 0.6227, 0.3948], ["As", 0.6209, 0.3753, 0.4081], ["As", 0.8834, 0.1226, 0.4051], ["As", 0.6303, 0.8707, 0.402], ["As", 0.8836, 0.6273, 0.4103], ["Ga", 0.9977, 0.2478, 0.3584], ["Ga", 0.2502, 0.0017, 0.3614], ["Ga", 0.0012, 0.752, 0.3596], ["Ga", 0.2473, 0.4978, 0.3562], ["Ga", 0.4979, 0.2479, 0.3609], ["Ga", 0.7549, 0.0033, 0.3593], ["Ga", 0.5065, 0.7542, 0.3557], ["Ga", 0.7518, 0.5024, 0.3622], ["As", 0.125, 0.125, 0.3132], ["As", 0.375, 0.375, 0.3132], ["As", 0.125, 0.625, 0.3132], ["As", 0.375, 0.875, 0.3132], ["As", 0.625, 0.125, 0.3132], ["As", 0.875, 0.375, 0.3132], ["As", 0.625, 0.625, 0.3132], ["As", 0.875, 0.875, 0.3132], ["Ga", 0.0, 0.0, 0.2684], ["Ga", 0.25, 0.25, 0.2684], ["Ga", 0.0, 0.5, 0.2684], ["Ga", 0.25, 0.75, 0.2684], ["Ga", 0.5, 0.0, 0.2684], ["Ga", 0.75, 0.25, 0.2684], ["Ga", 0.5, 0.5, 0.2684], ["Ga", 0.75, 0.75, 0.2684], ["As", 0.125, 0.375, 0.2237], ["As", 0.375, 0.125, 0.2237], ["As", 0.125, 0.875, 0.2237], ["As", 0.375, 0.625, 0.2237], ["As", 0.625, 0.375, 0.2237], ["As", 0.875, 0.125, 0.2237], ["As", 0.625, 0.875, 0.2237], ["As", 0.875, 0.625, 0.2237], ["Ga", 0.0, 0.25, 0.1789], ["Ga", 0.25, 0.0, 0.1789], ["Ga", 0.0, 0.75, 0.1789], ["Ga", 0.25, 0.5, 0.1789], ["Ga", 0.5, 0.25, 0.1789], ["Ga", 0.75, 0.0, 0.1789], ["Ga", 0.5, 0.75, 0.1789], ["Ga", 0.75, 0.5, 0.1789], ["As", 0.125, 0.125, 0.1342], ["As", 0.375, 0.375, 0.1342], ["As", 0.125, 0.625, 0.1342], ["As", 0.375, 0.875, 0.1342], ["As", 0.625, 0.125, 0.1342], ["As", 0.875, 0.375, 0.1342], ["As", 0.625, 0.625, 0.1342], ["As", 0.875, 0.875, 0.1342], ["Ga", 0.9976, 0.0039, 0.0895], ["Ga", 0.25, 0.2539, 0.0867], ["Ga", 0.0027, 0.5023, 0.0876], ["Ga", 0.2553, 0.7459, 0.0892], ["Ga", 0.505, 0.996, 0.0899], ["Ga", 0.7478, 0.2507, 0.089], ["Ga", 0.4986, 0.4982, 0.0859], ["Ga", 0.7516, 0.7503, 0.0876], ["As", 0.1256, 0.3819, 0.0386], ["As", 0.3909, 0.1293, 0.0462], ["As", 0.1367, 0.8844, 0.0482], ["As", 0.3738, 0.627, 0.0385], ["As", 0.6287, 0.3735, 0.0413], ["As", 0.8695, 0.1244, 0.0438], ["As", 0.6243, 0.8736, 0.0426], ["As", 0.8899, 0.6402, 0.043], ["Ga", 0.971, 0.2714, 0.0001], ["Ga", 0.2838, 0.9869, 0.0052], ["Ga", 0.0329, 0.7656, 0.9978], ["Ga", 0.2233, 0.5362, 0.9906], ["Ga", 0.5296, 0.2212, 0.9954], ["Ga", 0.7373, 0.0073, 0.9967], ["Ga", 0.489, 0.7689, 0.9942], ["Ga", 0.7723, 0.4993, 0.0036], ["Sn", 0.4928, 0.423, 0.5918], ["O", 0.6389, 0.1178, 0.9696], ["O", 0.3991, 0.3398, 0.6375], ["Sc", 0.3943, 0.2406, 0.8136], ["O", 0.1419, 0.1974, 0.4879], ["O", 0.7576, 0.2432, 0.8853], ["O", 0.7449, 0.1332, 0.5624], ["O", 0.5521, 0.5275, 0.6396], ["O", 0.1099, 0.5673, 0.613], ["O", 0.1234, 0.3602, 0.668], ["Sc", 0.8795, 0.3388, 0.9152], ["O", 0.1838, 0.5607, 0.7204], ["Sc", 0.6484, 0.2583, 0.7612], ["Sc", 0.2353, 0.8381, 0.5317], ["Sn", 0.4712, 0.4317, 0.6888], ["O", 0.7065, 0.0071, 0.8811], ["Sc", 0.7593, 0.7518, 0.686], ["O", 0.7817, 0.5655, 0.7059], ["O", 0.9827, 0.2056, 0.9457], ["O", 0.2851, 0.7273, 0.906], ["Sn", 0.9988, 0.8961, 0.712], ["O", 0.591, 0.3147, 0.7028], ["O", 0.3335, 0.3509, 0.7168], ["O", 0.9265, 0.4567, 0.6386], ["O", 0.782, 0.529, 0.5695], ["O", 0.1567, 0.1854, 0.727], ["O", 0.9329, 0.7082, 0.8963], ["O", 0.3619, 0.0692, 0.7874], ["O", 0.5644, 0.9242, 0.5025], ["O", 0.8046, 0.2904, 0.7238], ["O", 0.4175, 0.9279, 0.6348], ["O", 0.8143, 0.9155, 0.9597], ["O", 0.1807, 0.1423, 0.6318], ["O", 0.7743, 0.6849, 0.6297], ["Sc", 0.0622, 0.5356, 0.6717], ["Sc", 0.4124, 0.8508, 0.9102], ["O", 0.6875, 0.3415, 0.6192], ["O", 0.5293, 0.7411, 0.9377], ["O", 0.9949, 0.3897, 0.7555], ["O", 0.7706, 0.1418, 0.7901], ["O", 0.5491, 0.4717, 0.892], ["O", 0.3545, 0.7128, 0.78], ["O", 0.9127, 0.3464, 0.5685], ["O", 0.6538, 0.0676, 0.6467], ["O", 0.0136, 0.735, 0.6761], ["O", 0.314, 0.2955, 0.8743], ["Sc", 0.7334, 0.735, 0.8114], ["O", 0.186, 0.6578, 0.5394], ["O", 0.8698, 0.3884, 0.9767], ["O", 0.1671, 0.817, 0.6055], ["Sn", 0.9893, 0.8102, 0.6162], ["Sc", 0.6499, 0.619, 0.9111], ["O", 0.281, 0.4564, 0.9453], ["Sc", 0.7348, 0.0027, 0.5157], ["O", 0.5456, 0.2232, 0.8506], ["O", 0.0368, 0.4633, 0.5073], ["O", 0.4074, 0.8363, 0.8466], ["Sc", 0.505, 0.757, 0.5174], ["Sc", 0.1199, 0.266, 0.8469], ["O", 0.2182, 0.0821, 0.9631], ["Sc", 0.9441, 0.2024, 0.7554], ["O", 0.3435, 0.5034, 0.5699], ["Sc", 0.9903, 0.2825, 0.5123], ["Sc", 0.4511, 0.8867, 0.79], ["O", 0.986, 0.9802, 0.5904], ["O", 0.716, 0.7475, 0.8723], ["O", 0.863, 0.9265, 0.8138], ["Sn", 0.2541, 0.0299, 0.7365], ["Sn", 0.2577, 0.6518, 0.5987], ["Sc", 0.8224, 0.8717, 0.9012], ["Sc", 0.0404, 0.9602, 0.8252], ["O", 0.1629, 0.9431, 0.6843], ["O", 0.3754, 0.7681, 0.5692], ["O", 0.3366, 0.3945, 0.4732], ["O", 0.3682, 0.1035, 0.6891], ["O", 0.078, 0.2234, 0.5658], ["Sc", 0.7188, 0.2257, 0.6685], ["O", 0.2469, 0.0005, 0.5634], ["Sn", 0.0886, 0.063, 0.5424], ["Sc", 0.8268, 0.0998, 0.8498], ["O", 0.6201, 0.61, 0.8035], ["O", 0.112, 0.6433, 0.9682], ["O", 0.4561, 0.25, 0.9436], ["Sn", 0.8368, 0.4716, 0.7561], ["Sn", 0.8071, 0.0266, 0.6114], ["O", 0.9378, 0.7088, 0.5677], ["O", 0.7563, 0.8961, 0.5698], ["Sc", 0.9676, 0.5225, 0.5695], ["O", 0.3901, 0.8972, 0.7266], ["O", 0.937, 0.0941, 0.5061], ["Sn", 0.5188, 0.989, 0.6853], ["O", 0.0982, 0.9234, 0.5023], ["Sc", 0.5956, 0.1254, 0.9032], ["O", 0.8688, 0.8989, 0.6551], ["Sc", 0.6563, 0.3715, 0.8531], ["Sn", 0.7542, 0.7108, 0.5638], ["Sn", 0.7398, 0.3148, 0.5564], ["O", 0.1818, 0.6076, 0.459], ["O", 0.6935, 0.7113, 0.5019], ["O", 0.2257, 0.3184, 0.8004], ["O", 0.5815, 0.7088, 0.5744], ["Sn", 0.9452, 0.5583, 0.859], ["O", 0.5987, 0.8244, 0.6755], ["Sn", 0.108, 0.7354, 0.908], ["Sc", 0.0574, 0.0493, 0.9306], ["O", 0.6978, 0.5886, 0.9663], ["Sc", 0.3162, 0.6818, 0.7188], ["O", 0.8762, 0.6003, 0.8013], ["O", 0.7397, 0.3806, 0.7968], ["O", 0.6552, 0.1143, 0.4713], ["O", 0.0023, 0.3842, 0.8707], ["Sc", 0.1738, 0.3826, 0.7453], ["O", 0.6247, 0.0713, 0.7303], ["O", 0.8764, 0.1733, 0.6404], ["O", 0.0041, 0.1548, 0.8152], ["O", 0.3406, 0.8056, 0.4832], ["O", 0.3767, 0.8826, 0.976], ["O", 0.4358, 0.0343, 0.9027], ["O", 0.3483, 0.6749, 0.6523], ["Sc", 0.4923, 0.7608, 0.6254], ["O", 0.629, 0.8697, 0.7843], ["O", 0.4515, 0.5884, 0.4935], ["O", 0.501, 0.3629, 0.7873], ["O", 0.3589, 0.5485, 0.8425], ["O", 0.9073, 0.0457, 0.7281], ["Sn", 0.2822, 0.5381, 0.5077], ["O", 0.7919, 0.4861, 0.8848], ["O", 0.1665, 0.1227, 0.884], ["O", 0.1178, 0.6025, 0.8611], ["Sc", 0.2742, 0.7126, 0.8397], ["O", 0.8396, 0.8979, 0.475], ["O", 0.8076, 0.3104, 0.4956], ["Sc", 0.4696, 0.5485, 0.7906], ["Sn", 0.2478, 0.9776, 0.6275], ["O", 0.572, 0.3612, 0.5422], ["Sn", 0.7595, 0.9783, 0.7623], ["O", 0.1351, 0.8393, 0.853], ["O", 0.0591, 0.8661, 0.9495], ["Sc", 0.758, 0.5076, 0.6381], ["Sn", 0.2632, 0.245, 0.672], ["O", 0.1117, 0.9322, 0.7634], ["O", 0.4535, 0.5702, 0.7255], ["Sn", 0.3192, 0.1581, 0.9179], ["Sc", 0.009, 0.276, 0.6218], ["O", 0.8395, 0.8252, 0.737], ["Sn", 0.3751, 0.4554, 0.895], ["O", 0.9507, 0.0019, 0.8832]]}, "structure_after_r2scan": {"lattice_angstrom": [[11.336, 0.0, 0.0], [0.0, 11.336, 0.0], [0.0, 0.0, 31.675]], "sites_fractional": [["Ga", 0.9721, 0.9722, 0.4618], ["Ga", 0.2431, 0.2589, 0.4494], ["Ga", 0.0382, 0.5156, 0.4481], ["Ga", 0.2537, 0.741, 0.4369], ["Ga", 0.5335, 0.0058, 0.4531], ["Ga", 0.7393, 0.2319, 0.4496], ["Ga", 0.4679, 0.4818, 0.4476], ["Ga", 0.7555, 0.7625, 0.4528], ["As", 0.1244, 0.3724, 0.3994], ["As", 0.3779, 0.1206, 0.4116], ["As", 0.1155, 0.8788, 0.4058], ["As", 0.3832, 0.6201, 0.3956], ["As", 0.6208, 0.3728, 0.4086], ["As", 0.8814, 0.1202, 0.4059], ["As", 0.6269, 0.87, 0.4023], ["As", 0.8806, 0.6264, 0.4101], ["Ga", 0.9954, 0.2452, 0.358], ["Ga", 0.2494, 0.0005, 0.3613], ["Ga", 0.9997, 0.7504, 0.3593], ["Ga", 0.2478, 0.498, 0.3556], ["Ga", 0.4965, 0.2463, 0.3609], ["Ga", 0.7532, 0.0016, 0.3592], ["Ga", 0.505, 0.7531, 0.3556], ["Ga", 0.751, 0.5013, 0.3618], ["As", 0.125, 0.125, 0.3132], ["As", 0.375, 0.375, 0.3132], ["As", 0.125, 0.625, 0.3132], ["As", 0.375, 0.875, 0.3132], ["As", 0.625, 0.125, 0.3132], ["As", 0.875, 0.375, 0.3132], ["As", 0.625, 0.625, 0.3132], ["As", 0.875, 0.875, 0.3132], ["Ga", 0.0, 0.0, 0.2684], ["Ga", 0.25, 0.25, 0.2684], ["Ga", 0.0, 0.5, 0.2684], ["Ga", 0.25, 0.75, 0.2684], ["Ga", 0.5, 0.0, 0.2684], ["Ga", 0.75, 0.25, 0.2684], ["Ga", 0.5, 0.5, 0.2684], ["Ga", 0.75, 0.75, 0.2684], ["As", 0.125, 0.375, 0.2237], ["As", 0.375, 0.125, 0.2237], ["As", 0.125, 0.875, 0.2237], ["As", 0.375, 0.625, 0.2237], ["As", 0.625, 0.375, 0.2237], ["As", 0.875, 0.125, 0.2237], ["As", 0.625, 0.875, 0.2237], ["As", 0.875, 0.625, 0.2237], ["Ga", 0.0, 0.25, 0.1789], ["Ga", 0.25, 0.0, 0.1789], ["Ga", 0.0, 0.75, 0.1789], ["Ga", 0.25, 0.5, 0.1789], ["Ga", 0.5, 0.25, 0.1789], ["Ga", 0.75, 0.0, 0.1789], ["Ga", 0.5, 0.75, 0.1789], ["Ga", 0.75, 0.5, 0.1789], ["As", 0.125, 0.125, 0.1342], ["As", 0.375, 0.375, 0.1342], ["As", 0.125, 0.625, 0.1342], ["As", 0.375, 0.875, 0.1342], ["As", 0.625, 0.125, 0.1342], ["As", 0.875, 0.375, 0.1342], ["As", 0.625, 0.625, 0.1342], ["As", 0.875, 0.875, 0.1342], ["Ga", 0.9954, 0.0045, 0.0897], ["Ga", 0.2478, 0.2544, 0.0871], ["Ga", 0.002, 0.5013, 0.0882], ["Ga", 0.2545, 0.7453, 0.0896], ["Ga", 0.5038, 0.9973, 0.0893], ["Ga", 0.7448, 0.2525, 0.0887], ["Ga", 0.4965, 0.4992, 0.0861], ["Ga", 0.7495, 0.7521, 0.0878], ["As", 0.1208, 0.3784, 0.0389], ["As", 0.3838, 0.1282, 0.0455], ["As", 0.1306, 0.8799, 0.049], ["As", 0.3681, 0.6235, 0.0386], ["As", 0.622, 0.3734, 0.0403], ["As", 0.8649, 0.1236, 0.0437], ["As", 0.6219, 0.8743, 0.0413], ["As", 0.8862, 0.6375, 0.0443], ["Ga", 0.965, 0.2697, 0.0001], ["Ga", 0.2746, 0.9818, 0.0064], ["Ga", 0.0274, 0.7568, 0.9994], ["Ga", 0.2162, 0.5291, 0.9912], ["Ga", 0.5162, 0.2237, 0.9941], ["Ga", 0.7299, 0.014, 0.9953], ["Ga", 0.481, 0.7669, 0.9957], ["Ga", 0.7691, 0.4987, 0.0041], ["Sn", 0.4845, 0.4121, 0.592], ["O", 0.6257, 0.1222, 0.9681], ["O", 0.3979, 0.3242, 0.6376], ["Sc", 0.3805, 0.2244, 0.8144], ["O", 0.1349, 0.2054, 0.4865], ["O", 0.7472, 0.2358, 0.8844], ["O", 0.7436, 0.1266, 0.5646], ["O", 0.5428, 0.5185, 0.6396], ["O", 0.0865, 0.549, 0.6129], ["O", 0.1224, 0.3446, 0.6667], ["Sc", 0.8676, 0.3305, 0.916], ["O", 0.1742, 0.542, 0.7224], ["Sc", 0.6341, 0.2415, 0.7621], ["Sc", 0.2169, 0.818, 0.5325], ["Sn", 0.4641, 0.4192, 0.6895], ["O", 0.6936, 0.0003, 0.8793], ["Sc", 0.748, 0.737, 0.688], ["O", 0.7593, 0.5557, 0.7082], ["O", 0.9707, 0.1997, 0.9457], ["O", 0.2727, 0.7207, 0.9086], ["Sn", 0.9869, 0.8822, 0.7132], ["O", 0.5833, 0.3012, 0.703], ["O", 0.3255, 0.3376, 0.716], ["O", 0.9092, 0.4297, 0.653], ["O", 0.7787, 0.5238, 0.5699], ["O", 0.1511, 0.1688, 0.7269], ["O", 0.922, 0.6995, 0.8946], ["O", 0.3485, 0.0498, 0.7894], ["O", 0.5567, 0.9191, 0.5031], ["O", 0.7937, 0.2731, 0.7247], ["O", 0.4032, 0.9098, 0.6371], ["O", 0.8154, 0.9352, 0.9565], ["O", 0.185, 0.1237, 0.6315], ["O", 0.7885, 0.6787, 0.6301], ["Sc", 0.0522, 0.5165, 0.6739], ["Sc", 0.4019, 0.8409, 0.9116], ["O", 0.6853, 0.3345, 0.6198], ["O", 0.5196, 0.7335, 0.9394], ["O", 0.9851, 0.3737, 0.7542], ["O", 0.7555, 0.124, 0.7904], ["O", 0.5478, 0.4517, 0.9005], ["O", 0.3446, 0.6863, 0.7836], ["O", 0.9143, 0.3513, 0.571], ["O", 0.6459, 0.0558, 0.6497], ["O", 0.003, 0.7184, 0.6789], ["O", 0.2967, 0.2748, 0.8745], ["Sc", 0.7117, 0.7023, 0.8143], ["O", 0.169, 0.6338, 0.5409], ["O", 0.8638, 0.3859, 0.977], ["O", 0.1479, 0.7943, 0.6081], ["Sn", 0.9682, 0.7863, 0.6189], ["Sc", 0.6369, 0.6108, 0.9131], ["O", 0.2653, 0.4493, 0.9452], ["Sc", 0.7304, 0.9982, 0.5162], ["O", 0.5323, 0.224, 0.8517], ["O", 0.0225, 0.455, 0.5034], ["O", 0.4012, 0.8155, 0.8482], ["Sc", 0.4963, 0.753, 0.5186], ["Sc", 0.1082, 0.2523, 0.8483], ["O", 0.2009, 0.0709, 0.964], ["Sc", 0.9305, 0.1846, 0.7562], ["O", 0.3338, 0.4891, 0.5705], ["Sc", 0.9882, 0.2702, 0.513], ["Sc", 0.4388, 0.8654, 0.7915], ["O", 0.9731, 0.9598, 0.594], ["O", 0.7017, 0.7382, 0.8734], ["O", 0.8536, 0.915, 0.8156], ["Sn", 0.2444, 0.0118, 0.7376], ["Sn", 0.2401, 0.6318, 0.6004], ["Sc", 0.8087, 0.8654, 0.9001], ["Sc", 0.0327, 0.9473, 0.8274], ["O", 0.1496, 0.9299, 0.6852], ["O", 0.3587, 0.7485, 0.5717], ["O", 0.3358, 0.39, 0.4729], ["O", 0.3655, 0.0882, 0.6936], ["O", 0.0612, 0.2013, 0.5679], ["Sc", 0.7135, 0.2176, 0.6685], ["O", 0.2287, 0.9777, 0.565], ["Sn", 0.0675, 0.0398, 0.5465], ["Sc", 0.8184, 0.0936, 0.8498], ["O", 0.6046, 0.5662, 0.8168], ["O", 0.1027, 0.6348, 0.9693], ["O", 0.4304, 0.2511, 0.9426], ["Sn", 0.8259, 0.4522, 0.7544], ["Sn", 0.7979, 0.0145, 0.6137], ["O", 0.9295, 0.7055, 0.5639], ["O", 0.747, 0.8887, 0.5707], ["Sc", 0.9694, 0.5248, 0.5596], ["O", 0.3731, 0.8732, 0.7285], ["O", 0.9292, 0.0832, 0.5069], ["Sn", 0.5087, 0.9711, 0.6865], ["O", 0.0849, 0.9096, 0.5032], ["Sc", 0.5865, 0.121, 0.9019], ["O", 0.8591, 0.8874, 0.6583], ["Sc", 0.6486, 0.3737, 0.8532], ["Sn", 0.7458, 0.7042, 0.5631], ["Sn", 0.7397, 0.309, 0.5577], ["O", 0.1774, 0.6028, 0.4598], ["O", 0.6839, 0.7057, 0.5021], ["O", 0.2144, 0.3013, 0.8004], ["O", 0.5744, 0.7051, 0.5763], ["Sn", 0.9363, 0.5468, 0.859], ["O", 0.5869, 0.8068, 0.6752], ["Sn", 0.0956, 0.7247, 0.909], ["Sc", 0.0339, 0.0356, 0.9336], ["O", 0.7042, 0.5938, 0.9661], ["Sc", 0.3059, 0.6631, 0.7216], ["O", 0.8615, 0.5804, 0.8009], ["O", 0.7294, 0.3627, 0.7957], ["O", 0.6514, 0.11, 0.4725], ["O", 0.9902, 0.3721, 0.8704], ["Sc", 0.1647, 0.3625, 0.7451], ["O", 0.6081, 0.0427, 0.7344], ["O", 0.8705, 0.1608, 0.6416], ["O", 0.9909, 0.1437, 0.8157], ["O", 0.3298, 0.793, 0.4863], ["O", 0.3699, 0.8802, 0.977], ["O", 0.4255, 0.0263, 0.9026], ["O", 0.3309, 0.6528, 0.6541], ["Sc", 0.4759, 0.741, 0.6265], ["O", 0.6176, 0.8377, 0.7851], ["O", 0.4488, 0.5821, 0.4954], ["O", 0.4847, 0.3431, 0.7849], ["O", 0.3557, 0.5204, 0.849], ["O", 0.8945, 0.0289, 0.7298], ["Sn", 0.2805, 0.5311, 0.5072], ["O", 0.7832, 0.4784, 0.8845], ["O", 0.148, 0.104, 0.8844], ["O", 0.1081, 0.5888, 0.8625], ["Sc", 0.2679, 0.6867, 0.8441], ["O", 0.8318, 0.8921, 0.4756], ["O", 0.8047, 0.3017, 0.4979], ["Sc", 0.4523, 0.5239, 0.7942], ["Sn", 0.2329, 0.9539, 0.6282], ["O", 0.5703, 0.3523, 0.544], ["Sn", 0.7474, 0.956, 0.7654], ["O", 0.127, 0.8238, 0.8534], ["O", 0.0465, 0.8546, 0.9504], ["Sc", 0.7567, 0.4981, 0.638], ["Sn", 0.2611, 0.2268, 0.6723], ["O", 0.0998, 0.9183, 0.7642], ["O", 0.4471, 0.5549, 0.7275], ["Sn", 0.3005, 0.1393, 0.9181], ["Sc", 0.9989, 0.2706, 0.6233], ["O", 0.8295, 0.8085, 0.7381], ["Sn", 0.3776, 0.4181, 0.9016], ["O", 0.939, 0.991, 0.8829]]}, "definitions": "The barrier for holes is the channel's valence edge less the insulator's, and that for electrons is the insulator's conduction edge less the channel's. By our own rule, the glass's valence edge passes over one filled level for every 20 anions, which in oxides usually puts it 0.2 to 0.7 eV under the highest, and with nitrogen can put it further. Its conduction edge passes over up to as many empty levels that are spread over fewer than ten atoms.", "notes_on_the_results": {"why_null": "Most of this design's stacks have no gap, so charge can cross their interfaces and pin the line-up. The mean barriers are left null, as are those of each stack with no gap."}, "run_times": ["r²SCAN and HSE06 on the channel's crystal in our DFT code (8 atoms): 46 s on 16 vCPUs (Intel Xeon).", "melt, quench and vibrations of the glass with PET-MAD, 6 runs (108 atoms): 2,103 to 2,204 s each on 4 vCPUs (AMD EPYC).", "r²SCAN relaxation of the glass in our DFT code, 6 runs (108 atoms): 97 to 537 s each on 16 vCPUs (AMD EPYC).", "levels of the glass in our DFT code, once with HSE06 and twice with dielectric-dependent PBE0, 6 runs (108 atoms): 332 to 601 s each on 16 vCPUs (AMD EPYC, Intel Xeon).", "melt and quench of the insulator on the channel with PET-MAD, 10 runs (235 atoms): 562 to 1,365 s each on 16 vCPUs (AMD EPYC, Intel Xeon).", "r²SCAN relaxation of the stack in our DFT code, 10 runs (235 atoms): 255 to 679 s each on 16 vCPUs (AMD EPYC, Intel Xeon)."]}